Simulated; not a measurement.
{"material": "amorphous Si₆₈Zn₁₅Al₁₂La₅ oxide", "family": "silicate glasses and oxynitrides", "design": {"base": "Si", "second": "La", "second_percent": 5, "third": "Al", "third_percent": 12, "fourth": "Zn", "fourth_percent": 15, "nitrogen": 0}, "nominal_atomic_percent": {"Al": 4.34, "La": 1.81, "O": 63.83, "Si": 24.59, "Zn": 5.42}, "method": "One cell of this glass, which learned potentials quenched from the melt and DFT then relaxed. One cell's values scatter about the glass's. Springs kept the hot anions from pairing. So fast a quench leaves more disorder than a real glass has, and the composition may really crystallise or unmix. VASP then calculated the cells in r²SCAN+rVV10 at one k-point, without spin. A cell counts as relaxed if no force is over 0.15 eV/Å. A learned potential proposes how the ions follow a strain or a field, and directions in which it slides are pinned. That can leave one cell's modulus a fifth too high. The moduli are Voigt's averages, an upper bound. Neighbours are counted within 1.32 times the cation's usual distance to its three nearest anions, and their means are over the cations. The mean bond length averages each kind of bond's median. The formation energy is from the elements' crystals and molecules, whose runs had their own cutoff and k-meshes, with no correction. ε∞ and the Born charges are plain r²SCAN's. The spectrum is VASP's r²SCAN+U, with a U of 3 eV on La's 4f shell, in Dudarev's form. It is of independent electrons on a 2×2×2 mesh, with the empty bands raised by HSE06's shift from r²SCAN+U's levels. Tauc's line is fitted where α is 30,000 to 200,000 per cm, and no gap is given where it ends well below the cells' lowest transitions. The index is at 633 nm, from ε∞ in a finite field, with that spectrum's dispersion.", "check_against_measurements": {"summary": "Against measurements on dense films and bulk glasses of oxides and oxynitrides, this method's mean error, and its root-mean-square error in a change, were: density 1% low and 5% (45 cases); Young's modulus 18% low and 21% (29 cases); index 1% high and 3% (34 cases); dielectric constant κ 3% low and 37% (76 cases); Tauc gap 13% low and 23% (31 cases, and 1 with no value). Over amorphous materials of all sorts, they were 1% high and 2% for 50 bond lengths, and 1% high and 13% for 53 coordination numbers. No formation energy or thermal conductivity was compared. Those cases had no U on La, so the Tauc gap and the index with it haven't been compared with measurements.", "properties": {"density": {"bar": "met", "least_change_taken_as_resolved": "12%"}, "Young's modulus": {"bar": "missed, with an error in a change of 21% (23% among films), against a bar of 11% and 64% for predicting no change", "least_change_taken_as_resolved": "26%"}, "refractive index": {"bar": "missed, with an error in a change of 4.1% among films, against a bar of 3.5% and 19% for predicting no change", "least_change_taken_as_resolved": "7%"}, "dielectric constant κ": {"bar": "missed, with an error in a change of 37% (45% among films), against a bar of 15% and 90% for predicting no change", "least_change_taken_as_resolved": "57%"}, "Tauc gap": {"bar": "missed, with an error in a change of 23%, against a bar of 9% and 39% for predicting no change", "least_change_taken_as_resolved": "26%"}, "mean bond length": {"bar": "missed, with an error in a change of 2.7% among films, against a bar of 2% and 22% for predicting no change", "least_change_taken_as_resolved": "4%"}, "mean coordination number": {"bar": "missed, with an error in a change of 13% (15% among films), against a bar of 10% and 69% for predicting no change", "least_change_taken_as_resolved": "17%"}}}, "atoms_in_the_cell": {"Al": 4, "La": 2, "O": 63, "Si": 24, "Zn": 6}, "density_g_per_cm3": 2.933, "youngs_modulus_gpa": 77.692, "mean_coordination": 4.111, "mean_bond_length_angstrom": 1.766, "formation_energy_ev_per_atom": -2.873, "static_dielectric_constant": 6.0, "refractive_index": 1.57, "tauc_gap_ev": 5.782, "bulk_modulus_gpa": 57.49, "shear_modulus_gpa": 30.473, "electronic_dielectric_constant": 2.43, "hse06_gap_between_levels_at_gamma_ev": 4.892, "failures": [], "structure_from_the_learned_potential": {"cubic_cell_side_angstrom": 11.185, "positions_angstrom": {"Al": [[2.951, 7.891, 2.056], [4.977, 9.781, 6.696], [7.961, 11.043, 7.479], [7.013, 10.313, 0.282]], "La": [[4.4, 2.374, 2.461], [9.955, 0.794, 9.962]], "O": [[5.313, 10.099, 0.386], [5.63, 1.992, 0.754], [2.433, 1.412, 1.169], [9.852, 3.954, 3.578], [5.543, 6.405, 3.913], [1.91, 1.533, 5.858], [3.876, 6.629, 8.285], [3.756, 8.513, 10.177], [6.17, 8.81, 2.983], [0.512, 10.581, 5.451], [4.285, 2.375, 5.124], [1.193, 4.505, 0.742], [0.029, 0.213, 7.893], [7.393, 3.222, 10.345], [11.047, 5.573, 6.312], [8.824, 10.175, 8.742], [7.027, 3.377, 6.902], [10.006, 3.117, 10.347], [8.94, 8.135, 5.049], [5.617, 1.796, 9.243], [10.925, 8.71, 7.105], [3.34, 2.592, 10.146], [10.989, 5.893, 8.938], [6.332, 5.685, 8.685], [3.501, 1.657, 7.697], [10.419, 5.954, 1.936], [10.452, 0.081, 1.274], [10.414, 8.426, 9.784], [9.489, 3.969, 7.694], [8.227, 9.193, 11.029], [6.352, 10.608, 7.293], [6.066, 3.805, 3.7], [8.93, 1.51, 3.028], [8.551, 1.477, 7.921], [3.692, 9.177, 7.676], [8.016, 7.631, 8.911], [8.737, 4.016, 1.238], [9.255, 10.562, 6.205], [7.675, 10.734, 1.977], [5.4, 8.58, 5.506], [4.445, 5.335, 10.511], [7.502, 0.63, 10.679], [1.633, 7.846, 8.829], [0.845, 3.687, 8.211], [4.316, 7.225, 1.271], [6.513, 6.843, 11.015], [3.152, 11.082, 10.351], [0.753, 6.962, 11.139], [1.063, 1.541, 10.029], [3.974, 11.012, 5.769], [1.699, 6.753, 2.29], [2.049, 0.193, 3.53], [0.027, 1.745, 4.117], [9.1, 2.4, 5.555], [5.671, 5.053, 1.609], [2.73, 9.53, 1.248], [4.387, 4.032, 8.213], [5.25, 0.146, 3.162], [3.673, 8.415, 3.615], [8.594, 5.464, 10.206], [9.74, 10.18, 3.542], [7.928, 5.682, 3.019], [7.413, 10.453, 4.549]], "Si": [[8.868, 8.812, 9.61], [9.746, 2.447, 4.093], [10.86, 10.242, 6.811], [1.07, 0.695, 4.72], [5.194, 6.17, 0.506], [5.226, 7.981, 4.056], [0.747, 5.97, 1.246], [8.73, 3.977, 10.816], [3.54, 1.347, 6.089], [4.748, 5.45, 8.913], [6.537, 10.368, 3.201], [3.79, 9.797, 11.145], [6.362, 5.268, 3.08], [7.366, 6.385, 9.703], [8.836, 9.68, 4.827], [9.271, 4.953, 2.438], [8.52, 2.861, 7.027], [0.355, 7.272, 9.617], [6.504, 1.914, 10.6], [10.91, 4.804, 7.694], [2.5, 1.331, 10.75], [3.224, 8.07, 8.7], [9.292, 0.055, 2.409], [4.274, 2.551, 8.827]], "Zn": [[1.143, 1.815, 7.884], [0.716, 3.756, 10.272], [10.297, 7.25, 6.038], [5.922, 3.295, 5.507], [3.654, 10.346, 3.916], [1.268, 11.098, 1.73]]}}, "structure_relaxed_by_dft": {"cubic_cell_side_angstrom": 11.167, "positions_angstrom": {"Al": [[2.942, 7.867, 2.059], [4.974, 9.77, 6.684], [7.949, 11.039, 7.475], [7.008, 10.305, 0.285]], "La": [[4.409, 2.361, 2.484], [9.945, 0.785, 9.964]], "O": [[5.314, 10.076, 0.396], [5.598, 1.984, 0.74], [2.438, 1.416, 1.179], [9.852, 3.951, 3.568], [5.529, 6.378, 3.913], [1.902, 1.506, 5.847], [3.872, 6.623, 8.254], [3.762, 8.499, 10.152], [6.162, 8.779, 2.986], [0.507, 10.535, 5.453], [4.274, 2.376, 5.113], [1.156, 4.48, 0.739], [0.03, 0.205, 7.892], [7.346, 3.25, 10.336], [11.056, 5.573, 6.294], [8.816, 10.163, 8.722], [7.009, 3.39, 6.901], [9.968, 3.107, 10.322], [8.916, 8.123, 5.042], [5.614, 1.779, 9.217], [10.877, 8.68, 7.121], [3.337, 2.598, 10.121], [10.972, 5.891, 8.921], [6.333, 5.682, 8.654], [3.502, 1.646, 7.68], [10.395, 5.957, 1.919], [10.428, 0.087, 1.266], [10.406, 8.418, 9.791], [9.48, 3.978, 7.675], [8.228, 9.192, 11.016], [6.34, 10.6, 7.295], [6.073, 3.792, 3.691], [8.895, 1.517, 3.019], [8.537, 1.485, 7.919], [3.681, 9.18, 7.656], [8.014, 7.632, 8.884], [8.713, 4.016, 1.241], [9.235, 10.55, 6.201], [7.658, 10.712, 1.976], [5.402, 8.551, 5.517], [4.447, 5.33, 10.479], [7.5, 0.644, 10.673], [1.635, 7.843, 8.808], [0.849, 3.676, 8.198], [4.302, 7.21, 1.263], [6.5, 6.862, 10.976], [3.158, 11.068, 10.338], [0.781, 6.945, 11.116], [1.066, 1.541, 10.025], [3.98, 10.989, 5.748], [1.702, 6.714, 2.3], [2.032, 0.17, 3.522], [0.012, 1.722, 4.116], [9.075, 2.399, 5.549], [5.696, 5.058, 1.591], [2.729, 9.505, 1.247], [4.385, 4.024, 8.182], [5.228, 0.131, 3.153], [3.666, 8.384, 3.617], [8.587, 5.47, 10.193], [9.723, 10.181, 3.546], [7.926, 5.687, 3.029], [7.389, 10.446, 4.546]], "Si": [[8.864, 8.804, 9.595], [9.722, 2.444, 4.087], [10.83, 10.214, 6.815], [1.054, 0.668, 4.714], [5.194, 6.169, 0.494], [5.217, 7.953, 4.065], [0.743, 5.956, 1.244], [8.701, 3.979, 10.8], [3.534, 1.338, 6.076], [4.748, 5.443, 8.879], [6.519, 10.341, 3.194], [3.792, 9.777, 11.129], [6.363, 5.258, 3.073], [7.362, 6.386, 9.676], [8.812, 9.671, 4.822], [9.259, 4.952, 2.437], [8.502, 2.867, 7.025], [0.363, 7.264, 9.599], [6.487, 1.919, 10.581], [10.904, 4.802, 7.677], [2.511, 1.337, 10.738], [3.223, 8.064, 8.677], [9.267, 0.059, 2.404], [4.275, 2.545, 8.804]], "Zn": [[1.138, 1.804, 7.862], [0.705, 3.731, 10.252], [10.272, 7.231, 6.022], [5.9, 3.31, 5.506], [3.635, 10.309, 3.902], [1.263, 11.083, 1.72]]}}, "run_times": ["melt and quench on the learned potential PET-MAD-S 1.6 (with VASP's single points, to correct its pressure), 6 runs (97 to 102 atoms): 6,066 to 6,807 s each on 4 vCPUs (AMD EPYC).", "r²SCAN+rVV10 relaxation in VASP, 6 runs (97 to 102 atoms): 687 to 1,818 s each on 16 vCPUs (AMD EPYC, Intel Xeon).", "r²SCAN response to a field in VASP, 4 runs (97 to 102 atoms): 995 to 2,555 s each on 16 vCPUs (AMD EPYC, Intel Xeon).", "r²SCAN+rVV10 force constants in VASP, 4 runs (97 to 102 atoms): 909 to 1,674 s each on 16 vCPUs (AMD EPYC).", "r²SCAN+rVV10 elastic constants in VASP, 6 runs (97 to 102 atoms): 2,084 to 2,802 s each on 16 vCPUs (AMD EPYC).", "HSE06 levels in VASP, 4 runs (97 to 102 atoms): 167 to 378 s each on 16 vCPUs (AMD EPYC, Intel Xeon).", "r²SCAN+U levels in VASP, 4 runs (97 to 102 atoms): 128 to 223 s each on 4 vCPUs (AMD EPYC, Intel Xeon).", "r²SCAN+U optical spectrum in VASP, 4 runs (97 to 102 atoms): 525 to 1,023 s each on 16 vCPUs (AMD EPYC, Intel Xeon)."]}